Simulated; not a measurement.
{"formula": "ZnTe", "space_group": "F-43m", "property": "the band gap in the modified Becke–Johnson potential, a semilocal stand-in for a hybrid", "method": {"name": "the mBJ potential, starting from the crystal as relaxed in r²SCAN+rVV10", "program": "VASP 6.6.1", "run_in": "mBJ", "in_general": "Tran and Blaha's potential (2009) is made for gaps. It is self-consistent on the ground state's structure and magnetic order, without spin–orbit coupling. In our tests against measured gaps, it erred by 0.2 eV without bias for 29 common s–p semiconductors, where r²SCAN was 0.55 too low. mBJ averaged 0.7 too low for wide-gap insulators, 0.4 for empty d shells and 1.3 for copper(I). Open d shells can be far off. VASP gives the potential and its levels, and our own scripts find the band edges.", "caveats": ["The authors of mBJ fitted its two parameters to the measured band gaps of 23 solids, and this crystal may have been among them."]}, "values": {"band_gap_in_mBJ_in_eV": 2.48, "excess_of_the_least_direct_gap_over_the_band_gap_in_mBJ_in_eV": 0}, "structure": {"cell": {"a": 6.082}, "sites": [["Zn", "4a", 0, 0, 0], ["Te", "4c", 0.25, 0.25, 0.25]], "relaxed_in": "r²SCAN+rVV10", "starting_structure": "a measured one from the Crystallography Open Database"}, "notes_on_the_results": {"notes": ["Band gap in mBJ, by VASP, on the structure that r²SCAN+rVV10 gave: 2.48 eV, direct, at Γ.", "The potential's strength c, which follows from the cell's mean of |∇ρ|/ρ, is 1.24. Becke and Johnson's own potential has c = 1.", "Band gap in r²SCAN+rVV10 itself, by our DFT code in the ground state: 1.83 eV, direct, at Γ."]}, "run_times": {"this_calculation": ["VASP, mBJ ground state and band-edge search (2 atoms, 6×6×6 k-mesh): 31 s on 16 vCPUs (AMD EPYC)."]}}